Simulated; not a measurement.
{"formula": "Li2FeWO6", "space_group": "P1", "property": "relaxed structure and formation energy", "method": {"name": "r²SCAN+U (U = 2.5 eV on Fe and 3 eV on W)", "program": "dft", "known_error": "On oxides and halides with a U in our tests, it missed measured formation enthalpies by 0.03 eV per atom and volumes by 1% on average. Its competing phases and elements may have used any of our builds. Put on one zero, their energies agreed within 0.13 meV per atom in nine of ten, but about one magnetic run in fifty ended in another state."}, "notes": ["A learned potential took the relaxation's first steps, and DFT finished it. No distortion of lower symmetry was looked for, except any that an order of spins or orbitals brings, so the crystal may be unstable against one.", "The values with spin–orbit coupling rest on a further run, with no atom moved and the spins started along c. All the others leave it out.", "The hull is built from a list of measured and predicted phases of these elements, in the same method. Most of those were relaxed by a learned potential and then loosely by DFT, which in a few left the potential's cell as it was.", "The energies of the metals with a U, and of O₂, F₂ and Cl₂, each have a shift that is fitted to measured formation enthalpies.", "A label such as Li1 counts that element's sites, in the structure's order.", "The formation energy is relative to bcc Li, Fe's fitted energy, W's fitted energy and O₂'s fitted energy.", "Our list of phases has no other structure of this formula, so none was compared.", "Its gap is called direct or indirect in the zone of the magnetic cell, which is twice as large as the crystal's primitive cell and folds its bands.", "The formation energy isn't corrected for spin–orbit coupling.", "In our tests on oxides, the gap in r²SCAN with a U missed measured ones by 0.5 eV on average, and was about as often too wide as too narrow.", "r²SCAN+U can choose the wrong magnetic order, or give one to a crystal that really has none."], "caution": "Some of these results are doubtful; see the notes after them.", "values": {"formation_energy_eV_per_atom": -1.974, "energy_above_hull_meV_per_atom": 110, "band_gap_eV": 0.43, "gap_is_direct": false, "least_direct_gap_eV": 0.55, "density_g_per_cm3": 5.94, "volume_Å3_per_atom": 9.77, "magnetic_order": "antiferromagnetic", "kind_of_order_is_decided_in_this_method": true, "net_moment_μB_per_formula_unit": 0.0, "band_gap_with_spin_orbit_eV": 0.42, "dimensions_of_bonding": 3, "is_polar": true, "nearest_neighbours_Å": {"Fe–O": 1.8, "W–O": 1.82, "Li–O": 1.98}, "neighbours": {"Li1": "6 O at 1.98 to 2.29 Å [LiO₆ octahedron, uneven bonds, angles 70 to 113°]", "Li2": "6 O at 1.99 to 2.27 Å [LiO₆ octahedron, uneven bonds, angles 74 to 111°]", "Fe": "6 O (5 at 1.80 to 1.99 and 1 at 2.23 Å) [FeO₆ octahedron, uneven bonds, angles 81 to 101°]", "W": "6 O at 1.82 to 2.08 Å [WO₆ octahedron, uneven bonds, angles 80 to 98°]", "O1 and O4": "1 Fe at 1.81 to 1.97 Å, 2 Li (1 at 1.98 to 2.02 and 1 at 2.27 to 2.29 Å) and 1 W at 1.85 to 2.04 Å", "O2": "1 W at 1.82 Å, 2 Li at 1.99 and 2.17 Å and 1 Fe at 2.23 Å", "O3 and O5": "1 W at 1.93 to 2.08 Å, 1 Fe at 1.80 to 1.97 Å and 2 Li at 1.99 to 2.15 Å", "O6": "1 W at 1.84 Å, 1 Fe at 1.99 Å and 2 Li at 2.04 and 2.28 Å"}, "shortest_distances_of_other_pairs_Å": {"Li–W": 2.86, "Li–Fe": 2.94, "Li–Li": 3.56, "Fe–W": 3.61}, "lowest_mixture_of_other_formulas": [{"formula": "Li2WO4", "space_group": "I4_1/amd", "share_of_atoms": 0.7, "formation_energy_eV_per_atom": -2.369, "structure_is_from": "the Materials Project"}, {"formula": "Fe2O3", "space_group": "R-3c", "share_of_atoms": 0.25, "formation_energy_eV_per_atom": -1.703, "structure_is_from": "the Materials Project"}, {"formula": "O2", "share_of_atoms": 0.05}], "energy_above_that_mixture_meV_per_atom": 110}, "structure": {"cell": {"a": 4.948, "b": 5.016, "c": 5.285, "alpha": 62.12, "beta": 89.85, "gamma": 61.53}, "sites": [["Li", "1a", 0, 0, 0], ["Li", "1a", 0.4943, 0.0096, 0.4815], ["Fe", "1a", 0.7721, 0.4489, 0.3403], ["W", "1a", 0.2763, 0.4371, 0.843], ["O", "1a", 0.0436, 0.5361, 0.1372], ["O", "1a", 0.184, 0.8934, 0.6632], ["O", "1a", 0.4068, 0.9491, 0.1314], ["O", "1a", 0.5463, 0.2942, 0.6281], ["O", "1a", 0.6672, 0.2825, 0.1448], ["O", "1a", 0.9143, 0.534, 0.6311]], "relaxed_in": "r²SCAN+U (U = 2.5 eV on Fe and 3 eV on W)", "before_relaxation": {"source": "a calculated one from the Alexandria database", "space_group": "R3", "cell": {"a": 5.119, "c": 13.72}, "sites": [["Li", "3a", 0, 0, 0], ["Li", "3a", 0, 0, 0.5004], ["Fe", "3a", 0, 0, 0.2134], ["W", "3a", 0, 0, 0.7134], ["O", "9b", 0.0445, 0.338, 0.7838], ["O", "9b", 0.0538, 0.7043, 0.2858]]}}, "notes_on_the_results": {"notes": ["The crystal's relaxation began in space group R3 with 10 atoms in the primitive cell, and didn't keep that symmetry.", "Through its 6 O, Li1 shares a face with 1 Fe, edges with 3 W, and corners with 6 Li (Li–O–Li 117 to 124°) and 3 Fe. Through its 6 O, Li2 shares a face with 1 W, edges with 3 Fe, and corners with 6 Li (Li–O–Li 117 to 124°) and 3 W. Through its 6 O, Fe shares a face with 1 Li, edges with 3 Li, and corners with 3 Li and 6 W. Through its 6 O, W shares a face with 1 Li, edges with 3 Li, and corners with 3 Li and 6 Fe.", "Against the structure on which the magnetic orders were first compared, the lowest one's relaxation strains the crystal by up to 2.8% and shifts atoms by up to 0.11 Å.", "Occupations of the d shells' natural orbitals, out of 1 for each spin, with U = 2.5 eV on Fe and 3 eV on W: Fe, majority 0.99 × 3, 0.98, 0.74 and minority 0.34, 0.27, 0.18, 0.15, 0.14; W, majority 0.40, 0.39, 0.35, 0.34, 0.33 and minority 0.40, 0.38, 0.35, 0.34, 0.31.", "The electrons with a U may settle in several states, and this is the lowest that a search found in this cell."]}, "run_times": {"relaxation_and_ground_state": ["The learned potential PET-OMat, first guess at the structure, which DFT may not use (10 atoms): 8 s on 4 vCPUs (Intel Xeon).", "r²SCAN+U single point, 22 runs: from 12 s (10 atoms, 98 k-points, spin-polarised) to 45 s (10 atoms, 100 k-points, spin-polarised) on 4 vCPUs (Intel Xeon), summing to 11 min.", "r²SCAN+U single point, 20 runs (spin-polarised): from 10 s (20 atoms, 72 k-points, light settings) to 6.0 min (40 atoms, 256 k-points) on 16 vCPUs, summing to 19 min.", "r²SCAN+U search for the lowest filling of the orbitals, 5 runs (spin-polarised, light settings): from 21 s to 3.1 min (both of those: 10 atoms, 3×3×3 k-mesh) on 4 vCPUs (Intel Xeon), summing to 6.2 min.", "r²SCAN+U relaxation, 14 runs (spin-polarised): from 22 s (10 atoms, 210 k-points, 7 steps) to 7.2 min (40 atoms, 112 k-points, 13 steps) on 16 vCPUs, summing to 25 min.", "r²SCAN+U single point (10 atoms, 100 k-points, spin-polarised): 39 s on 4 vCPUs (Intel Xeon).", "r²SCAN+U single point with band energies, 4 runs (20 atoms, spin-polarised): from 21 s (64 k-points, bands at 15 k-points) to 1.9 min (512 k-points, bands at 334 k-points) on 16 vCPUs (Intel Xeon), summing to 5.5 min.", "r²SCAN+U+SOC single point with band energies (20 atoms, 64 k-points, bands at 15 k-points): 64 s on 16 vCPUs (Intel Xeon).", "Together these used 15 vCPU-hours."]}}